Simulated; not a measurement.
{"material": "Fe₃Sn on ZnO(0001)", "family": "contacts to zinc oxide and gallium oxide", "design": {"semiconductor": "ZnO", "face": "(0001)", "contact": "Fe3Sn"}, "name": "Fe₃Sn on ZnO(0001)", "semiconductor": "ZnO", "semiconductor_face": "(0001)", "contact": "Fe3Sn", "contact_structure": "relaxed from COD 1538363", "contact_space_group": "P6_3/mmc", "spin": "collinear, started from parallel moments", "terminating_element": null, "segregated_element": null, "method": "Periodic cells of alternating semiconductor and contact, each with two interfaces and its own orientation of the contact, which takes the strain. The learned potential PET-MAD chose each cell's endings and arrangement. Our DFT code then relaxed all but the semiconductor's middle in r²SCAN (PAW, 480 eV). That build's own runs of the bulk crystals set its energies and levels against tables of the crystals' lattices, energies of formation and HSE06 band edges. Those tables and the comparison with measurements were made beforehand, with older builds of our DFT code. A barrier joins r²SCAN's Fermi level to the bulk's HSE06 band edges through the electrostatic potential in that middle, with spin–orbit coupling in the valence edge. It is the named face's, and the interface energy is the mean of that face's and the opposite one's. The interface energy is against the bulk semiconductor and the strained contact, whose strain energy is r²SCAN's, at the chemical potentials given, which are in the middle of any range that is left free, and against the pure element for any added atoms. What any stress in that crystal adds to their difference is taken out. The comparison with measurements doesn't test that strain energy. The interface energy with no reservoir has each cell at the potentials that favour it least, of those that the two crystals allow. A relaxation has settled once its forces are under 0.12 eV/Å and the next step promises under 0.03 eV, or once they are under 0.35 eV/Å and two steps have gained under 0.03 eV.", "check_against_measurements": {"summary": "This method failed its comparison with measurements on such contacts. Against published electron barriers of 28 contacts on ZnO and β-Ga₂O₃, it was 0.57 eV off (root mean square), and 0.28 eV too low on average. The difference between two contacts was 0.75 eV off, which is worse than the 0.25 eV of predicting none, as it makes barriers vary with the metal far more than measured ones do. Compounds and interface energies are unchecked. That comparison came before the search was made to favour stoichiometric faces, and a rerun of most of its cases was still worse than predicting none. The calculated gaps of ZnO and β-Ga₂O₃ are only 2.50 and 4.19 eV, against a measured 3.35 (as quoted in Allen's thesis, University of Canterbury, 2008) and 4.88 (as quoted by Mock et al., Physical Review B 96, 245205, 2017), so hole barriers are probably too low. So these values are this method's, and aren't known to be a real contact's.", "properties": {}}, "notes": ["with one cell, the barrier is that of the arrangement found, and another search could give a different one", "on this polar face the barrier is rough, as the potential's slope in the semiconductor's middle is followed in a straight line to the face", "every interface is clean and at 0 K; the search lets the outer 3 to 4 Å of each crystal mix, which for a reactive metal can take up most or all of the contact, as that may be only 11 Å thick", "the search is short and can miss the lowest arrangement, and the barriers have no image lowering or band bending", "the k-mesh is shifted to leave out the zone's centre, so states at a band's very edge aren't sampled; a negative barrier means that the Fermi level lies in the band, and its size is rough", "VASP supplied the band edges' small steps from the k-mesh to the true extrema, and the spin–orbit shift", "in choosing the cells, any more or less O than a stoichiometric face has was priced at whichever end of the semiconductor's range of chemical potentials favours it least", "the search could add or remove outer atoms, so the element that meets the contact needn't be the one that usually ends this face"], "caution": "Some of these results are doubtful; see the notes after them.", "electron_barrier_eV": -0.08, "hole_barrier_eV": 2.58, "hse06_band_gap_eV": 2.5, "interface_energy_J_per_m2": 1.38, "interface_energy_with_no_reservoir_J_per_m2": 1.38, "values_are": "means over the cells", "cells_without_a_result": 0, "barrier_standard_error_eV": 0.27, "barrier_standard_error_is": "from the 0.27 eV by which such a contact's cells usually scatter", "chemical_potentials_against_the_elements_eV": {"Zn": -1.64, "O": -1.64, "Fe": 0.03, "Sn": 0.03}, "cells": [{"contact_face": "(0001)", "contact_strains_percent": [2.2, 2.2], "area_angstrom2": 27.3, "formula": "Fe22O27Sn9Zn27", "electron_barrier_eV": -0.08, "hole_barrier_eV": 2.58, "interface_energy_J_per_m2": 1.38, "rough_electron_barrier_at_the_opposite_face_eV": -0.23, "k_mesh": [6, 6, 1], "largest_force_eV_per_angstrom": 0.073, "relaxation_settled": true, "thickest_mixed_layer_angstrom": 0.0, "contact_atoms": 31, "contact_atoms_over_3.6_angstrom_from_the_semiconductors": 24, "structure_from_the_learned_potential": {"lattice_angstrom": [[-0.0, 5.61, 0.0], [-4.858, -2.805, 0.0], [0.024, 1.173, 39.965]], "species": ["Fe", "Fe", "Sn", "Fe", "Sn", "Fe", "Fe", "O", "O", "O", "Zn", "Zn", "Zn", "O", "O", "O", "Zn", "Zn", "Zn", "O", "O", "O", "Zn", "Zn", "Zn", "O", "O", "O", "Zn", "Zn", "Zn", "O", "O", "O", "Zn", "Zn", "Zn", "O", "O", "O", "Zn", "Zn", "Zn", "O", "O", "O", "Zn", "Zn", "Zn", "Zn", "O", "O", "O", "Zn", "Zn", "O", "O", "Zn", "Zn", "O", "Zn", "Sn", "Fe", "Fe", "Sn", "Fe", "Fe", "Sn", "Fe", "Sn", "Fe", "Fe", "Fe", "Fe", "Sn", "Fe", "Fe", "Sn", "Fe", "Fe", "Fe", "Fe", "Sn", "Fe", "Fe"], "cartesian_positions_angstrom": [[-1.402, 4.519, -14.572], [-1.398, 1.177, -14.539], [-4.116, -0.005, -14.582], [-4.111, 2.777, -14.488], [-2.186, 2.867, -12.778], [-0.486, 0.006, -12.671], [-2.51, 0.041, -12.586], [0.012, 5.604, -10.832], [-3.213, 0.002, -10.811], [-1.64, 2.8, -10.685], [-4.833, -0.941, -10.186], [-3.279, 1.828, -10.09], [-1.6, 4.68, -10.079], [-4.847, -0.935, -8.216], [-3.249, 1.866, -8.153], [-1.614, -0.926, -8.145], [-1.607, 2.794, -7.522], [-3.25, -0.007, -7.494], [-4.855, -2.784, -7.492], [-3.24, 0.0, -5.543], [0.0, 0.005, -5.542], [-1.618, 2.805, -5.562], [-0.004, 1.874, -4.888], [-1.619, 4.671, -4.894], [-3.236, 1.872, -4.894], [-0.0, 1.87, -2.929], [-1.619, 4.675, -2.929], [-3.239, 1.87, -2.929], [-3.239, 0.0, -2.296], [0.0, 0.0, -2.296], [-1.619, 2.805, -2.296], [-3.239, 0.0, -0.316], [0.0, 0.0, -0.316], [-1.619, 2.805, -0.316], [-0.0, 1.87, 0.316], [-1.619, 4.675, 0.316], [-3.239, 1.87, 0.316], [-0.0, 1.87, 2.296], [-1.619, 4.675, 2.296], [-3.239, 1.87, 2.296], [-3.239, 0.0, 2.929], [0.0, 0.0, 2.929], [-1.619, 2.805, 2.929], [-3.246, 0.001, 4.915], [0.001, 0.004, 4.915], [-1.618, 2.802, 4.914], [-0.003, 1.869, 5.539], [-1.622, 4.675, 5.506], [-3.239, 1.87, 5.522], [-1.63, 2.824, 8.112], [-1.624, 4.676, 7.494], [-0.007, 1.867, 7.541], [-3.236, 1.871, 7.514], [-0.01, 5.589, 8.111], [-3.229, 0.0, 8.11], [-3.233, 0.001, 10.104], [-0.006, 5.565, 10.108], [-0.05, 1.861, 10.629], [-3.212, 1.854, 10.752], [-1.636, 2.849, 10.126], [-1.61, -0.91, 10.922], [-3.656, -1.567, 12.956], [-1.432, 2.178, 13.415], [-1.451, 0.064, 13.454], [-4.147, 1.233, 13.503], [-0.064, 2.207, 15.405], [-2.344, 1.204, 15.409], [-2.144, 3.987, 15.514], [-0.055, 0.131, 15.442], [-3.953, 1.178, 17.433], [-3.796, -1.613, 17.437], [-1.198, 2.231, 17.429], [-1.202, 0.136, 17.438], [-2.325, 1.209, 19.418], [-2.132, 3.992, 19.41], [-0.018, 2.224, 19.471], [-0.022, 0.114, 19.462], [-3.913, 1.148, 21.435], [-3.722, -1.686, 21.426], [-1.216, 2.24, 21.442], [-1.224, 0.119, 21.44], [-2.292, 1.228, 23.493], [-2.212, 4.003, 23.479], [-0.017, 2.247, 23.349], [-0.015, 0.068, 23.336]]}, "structure_relaxed_in_r2scan": {"lattice_angstrom": [[0.0, 5.61, 0.0], [-4.858, -2.805, 0.0], [1.282, 1.401, 41.213]], "species": ["Fe", "Fe", "Sn", "Fe", "Sn", "Fe", "Fe", "O", "O", "O", "Zn", "Zn", "Zn", "O", "O", "O", "Zn", "Zn", "Zn", "O", "O", "O", "Zn", "Zn", "Zn", "O", "O", "O", "Zn", "Zn", "Zn", "O", "O", "O", "Zn", "Zn", "Zn", "O", "O", "O", "Zn", "Zn", "Zn", "O", "O", "O", "Zn", "Zn", "Zn", "Zn", "O", "O", "O", "Zn", "Zn", "O", "O", "Zn", "Zn", "O", "Zn", "Sn", "Fe", "Fe", "Sn", "Fe", "Fe", "Sn", "Fe", "Sn", "Fe", "Fe", "Fe", "Fe", "Sn", "Fe", "Fe", "Sn", "Fe", "Fe", "Fe", "Fe", "Sn", "Fe", "Fe"], "cartesian_positions_angstrom": [[-1.541, 4.707, -14.804], [-1.464, 1.45, -14.769], [-4.108, 0.399, -14.828], [-4.085, 3.228, -14.785], [-2.144, 3.018, -12.78], [-0.213, -0.412, -12.731], [-2.578, 0.068, -12.738], [0.001, 5.581, -10.794], [-3.217, 0.031, -10.842], [-1.649, 2.794, -10.669], [-4.825, -0.946, -10.22], [-3.278, 1.836, -10.057], [-1.63, 4.698, -10.085], [-4.846, -0.938, -8.22], [-3.251, 1.859, -8.115], [-1.622, -0.93, -8.136], [-1.6, 2.791, -7.534], [-3.256, -0.018, -7.492], [-4.864, -2.784, -7.504], [-3.243, -0.005, -5.531], [-0.002, 0.003, -5.538], [-1.616, 2.802, -5.559], [-0.006, 1.87, -4.895], [-1.619, 4.668, -4.903], [-3.236, 1.872, -4.906], [0.0, 1.87, -2.929], [-1.619, 4.675, -2.929], [-3.239, 1.87, -2.929], [-3.239, 0.0, -2.296], [0.0, 0.0, -2.296], [-1.619, 2.805, -2.296], [-3.239, 0.0, -0.316], [0.0, 0.0, -0.316], [-1.619, 2.805, -0.316], [0.0, 1.87, 0.316], [-1.619, 4.675, 0.316], [-3.239, 1.87, 0.316], [0.0, 1.87, 2.296], [-1.619, 4.675, 2.296], [-3.239, 1.87, 2.296], [-3.239, 0.0, 2.929], [0.0, 0.0, 2.929], [-1.619, 2.805, 2.929], [-3.229, 0.007, 4.913], [0.003, 0.002, 4.91], [-1.622, 2.818, 4.911], [0.001, 1.876, 5.507], [-1.614, 4.682, 5.546], [-3.236, 1.878, 5.535], [-1.597, 2.802, 8.136], [-1.61, 4.685, 7.538], [0.005, 1.879, 7.486], [-3.234, 1.894, 7.524], [0.01, 5.645, 8.139], [-3.252, 0.012, 8.115], [-3.264, 0.011, 10.09], [0.008, 5.66, 10.139], [-0.005, 1.89, 10.977], [-3.244, 1.873, 10.722], [-1.589, 2.792, 10.128], [-1.6, -0.924, 10.645], [-2.823, -1.004, 13.099], [-0.361, 3.041, 13.602], [-0.367, 0.572, 13.589], [-2.846, 1.8, 13.483], [1.202, 3.054, 15.662], [-1.061, 1.807, 15.645], [-1.117, 4.613, 15.776], [1.186, 0.579, 15.647], [-2.761, 1.819, 17.826], [-2.926, -0.99, 17.83], [-0.217, 3.03, 17.829], [-0.222, 0.591, 17.83], [-0.931, 1.806, 19.988], [-1.134, 4.608, 19.973], [1.223, 3.071, 19.969], [1.211, 0.558, 19.98], [-2.756, 1.812, 22.118], [-2.932, -0.993, 22.122], [-0.238, 3.054, 22.117], [-0.241, 0.54, 22.135], [-0.966, 1.768, 24.246], [-1.118, 4.57, 24.279], [1.206, 3.042, 24.261], [1.202, 0.58, 24.298]]}}], "notes_on_the_results": {"notes": ["at electron barriers under 0.37 eV the Fermi level is inside r²SCAN's own conduction band, whose electrons may hold the barrier up", "the learned potential has this contact's own cell up to 5% from r²SCAN's, so its choice of cells is less sure", "the learned potential has no spin; in r²SCAN the moments were started parallel, and some may have turned over; no other start was tried, though another order may lie lower, and the real crystal may be antiferromagnetic or nonmagnetic"]}, "run_times": ["structure search with the learned potential PET-MAD (85 atoms): 458 s on 16 vCPUs (AMD EPYC).", "r²SCAN relaxation in our DFT code (85 atoms): 1,993 s on 16 vCPUs (Intel Xeon).", "r²SCAN relaxation of a contact's cell in our DFT code (85 atoms): 377 s on 32 vCPUs (AMD EPYC).", "r²SCAN single point of a contact's cell in our DFT code (85 atoms): 194 s on 60 vCPUs (AMD EPYC).", "r²SCAN single point of the bulk semiconductor in our DFT code (4 atoms): 3 s on 16 vCPUs (AMD EPYC).", "r²SCAN single points of the bulk references in our DFT code, 6 runs (1 to 8 atoms): 3 to 43 s each on 8 vCPUs (AMD EPYC, Intel Xeon).", "r²SCAN relaxation of the bulk contact, strained and unstrained, in our DFT code (8 atoms): 173 s on 4 vCPUs (AMD EPYC)."]}